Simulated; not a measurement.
{"formula": "C2H7N4SBr", "space_group": "P-1", "property": "Bader charges", "method": {"name": "r²SCAN+rVV10, with Bader's analysis of the density", "program": "our DFT code", "known_error": "In our tests on over 100 crystals, our DFT code's and VASP's mean charges of an element differed by 0.01 e in the median, and by about 0.3 e at most, in perchlorates, where our DFT code's match a calculation with all the electrons."}, "notes": ["Sites are numbered by element in the order of the structure's list, and are given only where an element's atoms differ by 0.05 e or more.", "A Bader charge is not an oxidation state: in a salt it's usually smaller, and in an alloy it also counts how the atoms share the space.", "Our own script averages the atoms' charges, and gives any maximum of the density on a bond between two like atoms of a non-metal or metalloid to those atoms.", "The remaining notes are on the crystal's structure and ground state.", "In a crystal of molecules, the gap in r²SCAN+rVV10 was typically 35 to 45% narrower than by G₀W₀ in our tests."], "caution": "The crystal's structure or ground state is in some doubt; see the notes after the results.", "structure": {"cell": {"a": 4.656, "b": 7.744, "c": 9.314, "alpha": 93.19, "beta": 91.52, "gamma": 103.93}, "sites": [["C", "2i", 0.0501, 0.1399, 0.2369], ["C", "2i", 0.2211, 0.6463, 0.6583], ["H", "2i", 0.058, 0.3871, 0.1754], ["H", "2i", 0.0061, 0.8923, 0.3036], ["H", "2i", 0.1935, 0.9731, 0.6017], ["H", "2i", 0.2293, 0.4473, 0.7929], ["H", "2i", 0.3207, 0.219, 0.0692], ["H", "2i", 0.2824, 0.0001, 0.1175], ["H", "2i", 0.432, 0.4464, 0.6378], ["N", "2i", 0.0642, 0.994, 0.6842], ["N", "2i", 0.023, 0.7001, 0.7482], ["N", "2i", 0.2397, 0.1226, 0.1373], ["N", "2i", 0.3092, 0.5076, 0.703], ["S", "2i", 0.3385, 0.7412, 0.5052], ["Br", "2i", 0.2758, 0.6993, 0.1033]], "relaxed_in": "r²SCAN+rVV10", "starting_structure": "a measured one from the Crystallography Open Database"}, "values": {"mean_charges_e": {"C": 1.33, "H": 0.48, "N": -1.31, "S": -0.04, "Br": -0.75}, "charges_of_unlike_sites_e": {"C1": 1.84, "C2": 0.82}, "mean_basin_volumes_Å3": {"C": 5.7, "H": 3.0, "N": 15.1, "S": 29.8, "Br": 40.0}}, "ground_state": {"method": "r²SCAN+rVV10", "program": "our DFT code", "energy_above_hull_meV_per_atom": 52, "magnetic_order": "none"}, "notes_on_the_results": {"notes": ["The remaining notes are on the crystal's structure and ground state.", "Its volume ends 6% smaller and its cell's a ends 6% shorter than in the measured structure from which it began. The calculation leaves out thermal and zero-point expansion."]}, "run_times": {"this_property": ["Our DFT code, r²SCAN+rVV10 single point with Bader charges (30 atoms, 120 k-points): 16 s on 16 vCPUs (AMD EPYC)."]}}